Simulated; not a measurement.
{"material": "amorphous Al₅₃Hf₄₇ oxide", "nominal_atomic_percent": {"Al": 19.38, "Hf": 17.18, "O": 63.44}, "how_its_cells_were_made": "The learned potential PET-MAD-S 1.6 cooled 6 melts of about 101 atoms (starting temperature 4200 to 4400 K) at 93 to 97 K/ps, with its pressure corrected to DFT's, to 45% of their starting temperature, and then to 300 K in a few ps. VASP, in r²SCAN+rVV10 without spin, then relaxed each glass's atoms and volume at 0 K. Springs kept the hot anions from pairing. So fast a quench leaves more disorder than a real glass has, and the composition may really crystallise or unmix.", "cell": "Number 3 of 6. One cell's values scatter about the glass's.", "atoms_in_the_cell": {"Al": 20, "Hf": 18, "O": 66}, "structure": {"method": "A learned potential's quench, last relaxed in r²SCAN+rVV10 by our DFT code.", "cubic_cell_side_angstrom": 10.57, "positions_angstrom": {"Al": [[3.05, 4.9, 2.02], [7.02, 6.75, 9.04], [4.05, 9.44, 5.61], [6.4, 9.81, 10.1], [4.45, 7.26, 3.36], [2.42, 7.4, 7.69], [8.6, 10.41, 1.4], [6.37, 5.78, 1.44], [8.14, 5.64, 6.25], [10.42, 3.39, 1.09], [4.51, 1.64, 5.85], [4.46, 5.28, 9.27], [1.39, 5.58, 9.99], [3.27, 10.23, 9.87], [7.54, 2.33, 10.47], [2.56, 5.36, 5.23], [5.41, 2.09, 8.88], [5.08, 6.51, 6.5], [4.81, 2.27, 1.66], [9.19, 6.27, 0.53]], "Hf": [[9.63, 8.06, 8.26], [9.22, 10.45, 5.01], [0.29, 3.47, 7.38], [2.32, 0.69, 2.2], [0.48, 8.66, 1.26], [1.76, 10.45, 7.43], [6.2, 0.15, 3.18], [8.16, 7.72, 3.49], [3.48, 7.63, 0.24], [2.47, 2.62, 9.6], [5.63, 4.22, 4.18], [10.2, 0.87, 9.54], [7.72, 2.58, 6.98], [0.04, 5.83, 3.64], [8.27, 2.85, 3.25], [6.75, 9.76, 6.98], [1.0, 2.75, 4.06], [1.26, 8.62, 4.53]], "O": [[9.8, 8.54, 4.49], [10.03, 3.98, 2.99], [6.3, 0.27, 8.62], [1.69, 0.55, 9.59], [3.08, 6.39, 9.19], [0.89, 2.23, 2.09], [6.23, 2.17, 2.97], [7.01, 4.6, 2.62], [7.31, 3.31, 5.0], [3.44, 0.37, 6.43], [0.38, 2.63, 10.14], [4.48, 3.95, 2.33], [5.37, 0.16, 5.13], [6.43, 5.64, 5.73], [8.91, 6.19, 4.79], [8.65, 2.93, 1.13], [4.22, 3.18, 5.07], [10.48, 9.86, 8.34], [1.56, 1.95, 7.58], [0.69, 7.09, 7.9], [2.38, 1.4, 4.05], [5.61, 6.11, 8.21], [1.49, 7.2, 0.22], [10.4, 5.05, 0.28], [8.36, 0.74, 3.01], [6.13, 7.13, 2.69], [1.27, 4.06, 5.7], [4.26, 3.59, 9.05], [3.71, 8.7, 4.01], [3.34, 6.12, 6.72], [2.47, 8.66, 6.28], [7.3, 9.33, 4.31], [0.55, 10.28, 5.75], [9.0, 4.21, 6.79], [2.5, 9.48, 0.87], [9.64, 7.75, 10.27], [4.25, 5.88, 4.46], [3.45, 6.68, 2.05], [8.28, 6.5, 7.81], [1.05, 9.87, 2.96], [7.14, 8.51, 9.07], [5.65, 2.21, 7.06], [1.29, 6.61, 5.08], [2.74, 8.95, 8.68], [9.81, 1.96, 4.7], [4.4, 0.58, 2.41], [1.41, 4.43, 8.63], [8.25, 0.69, 10.33], [9.03, 8.82, 2.05], [7.52, 6.01, 0.04], [4.74, 9.19, 10.33], [8.54, 9.03, 6.73], [10.32, 10.52, 0.79], [7.77, 0.75, 6.12], [7.14, 3.0, 8.9], [5.84, 2.1, 0.24], [6.8, 9.98, 1.31], [1.96, 4.69, 3.42], [3.18, 2.01, 0.85], [5.04, 6.02, 0.23], [9.12, 6.36, 2.26], [9.45, 1.96, 7.91], [3.92, 1.12, 9.08], [0.91, 7.39, 2.77], [2.39, 4.51, 0.45], [5.27, 8.33, 6.43]]}}, "density": {"method": "The volume that VASP's r²SCAN+rVV10 gave after the learned potential's quench.", "known_error": "It was 4% from the measured density (root mean square) in 45 oxide glasses and dense films.", "g_per_cm3": 6.76}, "thermal_conductivity": {"method": "Calculated by the harmonic theory of Allen and Feldman, in r²SCAN+rVV10 without spin, by our plane-wave PAW DFT code. That relaxed the cell's atoms again at its volume, to 0.003 eV/Å, and found its force constants by perturbation theory, at 500 eV and Γ. They were interpolated to 4×4×4 wavevectors, with the long-ranged forces of the Born charges. A mode's diffusivity sums its couplings to the others by the heat flux, and we gave that sum's delta function a Gaussian's standard deviation of 1.3 meV, which is four spacings of the lower half of the modes. The modes have Bose–Einstein statistics, and the structure is frozen at every temperature. Anharmonicity, the long free paths of sound waves, any electrons' heat and a film's interfaces are left out.", "known_error": "It usually reads low, and it failed its check on films. For about 55 bulk oxide glasses at room temperature, it gave a median 0.8 of the measured value, and 0.65 to 1.1 for eight in ten. About a quarter of those were measured as diffusivities, which we multiplied by our own heat capacities. For 19 oxide and nitride films the median was 0.8 too, but that range was 0.5 to 1.6, and it predicted the changes between one laboratory's films no better than assuming none. In–Zn and In–Ga–Zn oxides read 0.45 to 0.75, and no oxide of Hf or Zr could be checked. Other temperatures are nearly unchecked, and the cold values can be much lower still, as Si₃N₄'s was at 100 K.", "at_300_k_w_per_m_k": 0.958, "along_x_y_and_z_at_300_k_w_per_m_k": [0.989, 0.952, 0.934], "by_temperature_w_per_m_k": {"100 K": 0.396, "150 K": 0.594, "200 K": 0.751, "250 K": 0.87, "300 K": 0.958, "400 K": 1.07, "500 K": 1.14, "600 K": 1.18}}, "dielectric_response": {"method": "Perturbation theory in r²SCAN+rVV10 by our DFT code, on a shifted 2×2×2 mesh, with the ions' part from the harmonic modes at Γ. One soft mode can dominate that part in a cell.", "known_error": "These weren't themselves checked against measurements. In 356 oxide cells both constants were a median 2% above those of a method in VASP, whose static constant erred by about 25% against measured oxides. That one was 1.6 to 1.8 times too high for five of nine films with much La or Zr, and only 0.4 to 0.6 of the four highest measured constants, those of Nb₂O₅, SrTa₂O₆, LaLuO₃ and a bismuth borate.", "electronic_dielectric_constant": 3.67, "static_dielectric_constant": 13.8, "mean_born_charges_e": {"Al": 2.97, "Hf": 4.67, "O": -2.17}}, "run_times": ["r²SCAN+rVV10 relaxation, perturbation theory with a field and Allen–Feldman sums in our DFT code (104 atoms): 594 s on 16 vCPUs (AMD EPYC)."]}